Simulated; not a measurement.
{"formula": "AgBi(IO3)4", "space_group": "Cc", "property": "electric field gradients and quadrupole couplings", "method": {"name": "r²SCAN+rVV10", "program": "dft", "known_error": "In our tests on 74 crystals, 83 quadrupole couplings of various elements lay typically 10% from the measured ones, and within 25% four times in five, though small ones can be far off."}, "notes": ["The gradients are for atoms at rest. Vzz is the tensor's principal value of largest size. A coupling is the size of eQVzz/h, for the isotope's tabulated quadrupole moment Q (Stone, IAEA, INDC(NDS)-0833, 2021, and for Bi arXiv:2503.19488). A site's number counts its element's sites in the structure's order. The gradients are calculated with harder PAW data than usual, which can change the gradients at elements other than Bi by about a tenth.", "Spin–orbit coupling is left out, which can move the gradients at and beside Bi and I. In our tests it moved some heavy elements' by next to nothing, and Bi's in Bi₂Se₃ by over half.", "The remaining notes are on the crystal's structure and ground state.", "r²SCAN+rVV10 puts Cu's and Ag's filled d levels too high, so such a compound's gap is typically 0.8 to 1.5 eV too narrow, and can close.", "With spin–orbit coupling a gap in r²SCAN+rVV10 is usually too narrow, so it needn't be nearer the real one than the gap without."], "caution": "Some of these results are doubtful; see the notes after them.", "values": {"sites": {"Ag1": {"Vzz_1e21_V_per_m2": -8.04, "asymmetry": 0.33}, "Ag2": {"Vzz_1e21_V_per_m2": 8.11, "asymmetry": 0.82}, "Bi1": {"Vzz_1e21_V_per_m2": -11.0, "asymmetry": 0.48, "Vzz_axis": "towards a neighbouring O", "isotope": "209Bi", "quadrupole_coupling_size_MHz": 113, "highest_NQR_line_MHz": 18.4}, "Bi2": {"Vzz_1e21_V_per_m2": -10.8, "asymmetry": 0.85, "Vzz_axis": "at 24° to its shortest bond (to O)", "isotope": "209Bi", "quadrupole_coupling_size_MHz": 111, "highest_NQR_line_MHz": 17.3}, "I1": {"Vzz_1e21_V_per_m2": -51.5, "asymmetry": 0.06, "isotope": "127I", "quadrupole_coupling_size_MHz": 857, "highest_NQR_line_MHz": 257}, "I2": {"Vzz_1e21_V_per_m2": -53.2, "asymmetry": 0.25, "isotope": "127I", "quadrupole_coupling_size_MHz": 884, "highest_NQR_line_MHz": 262}, "I3": {"Vzz_1e21_V_per_m2": -58.9, "asymmetry": 0.02, "isotope": "127I", "quadrupole_coupling_size_MHz": 979, "highest_NQR_line_MHz": 294}, "I4": {"Vzz_1e21_V_per_m2": -56.1, "asymmetry": 0.05, "isotope": "127I", "quadrupole_coupling_size_MHz": 934, "highest_NQR_line_MHz": 280}, "I5": {"Vzz_1e21_V_per_m2": -56.0, "asymmetry": 0.06, "isotope": "127I", "quadrupole_coupling_size_MHz": 932, "highest_NQR_line_MHz": 280}, "I6": {"Vzz_1e21_V_per_m2": -58.9, "asymmetry": 0.06, "isotope": "127I", "quadrupole_coupling_size_MHz": 980, "highest_NQR_line_MHz": 294}, "I7": {"Vzz_1e21_V_per_m2": -55.4, "asymmetry": 0.1, "isotope": "127I", "quadrupole_coupling_size_MHz": 921, "highest_NQR_line_MHz": 276}, "I8": {"Vzz_1e21_V_per_m2": -53.3, "asymmetry": 0.08, "isotope": "127I", "quadrupole_coupling_size_MHz": 887, "highest_NQR_line_MHz": 266}, "O1": {"Vzz_1e21_V_per_m2": 14.1, "asymmetry": 0.36, "isotope": "17O", "quadrupole_coupling_size_MHz": 8.71, "highest_NQR_line_MHz": 2.55}, "O2": {"Vzz_1e21_V_per_m2": 13.7, "asymmetry": 0.14, "isotope": "17O", "quadrupole_coupling_size_MHz": 8.48, "highest_NQR_line_MHz": 2.53}, "O3": {"Vzz_1e21_V_per_m2": 13.0, "asymmetry": 0.13, "isotope": "17O", "quadrupole_coupling_size_MHz": 8.07, "highest_NQR_line_MHz": 2.41}, "O4": {"Vzz_1e21_V_per_m2": 14.6, "asymmetry": 0.22, "isotope": "17O", "quadrupole_coupling_size_MHz": 9.06, "highest_NQR_line_MHz": 2.69}, "O5": {"Vzz_1e21_V_per_m2": 12.3, "asymmetry": 0.1, "isotope": "17O", "quadrupole_coupling_size_MHz": 7.64, "highest_NQR_line_MHz": 2.29}, "O6": {"Vzz_1e21_V_per_m2": 14.9, "asymmetry": 0.22, "isotope": "17O", "quadrupole_coupling_size_MHz": 9.21, "highest_NQR_line_MHz": 2.74}, "O7": {"Vzz_1e21_V_per_m2": 15.5, "asymmetry": 0.35, "isotope": "17O", "quadrupole_coupling_size_MHz": 9.57, "highest_NQR_line_MHz": 2.81}, "O8": {"Vzz_1e21_V_per_m2": 12.7, "asymmetry": 0.19, "isotope": "17O", "quadrupole_coupling_size_MHz": 7.84, "highest_NQR_line_MHz": 2.34}, "O9": {"Vzz_1e21_V_per_m2": 14.4, "asymmetry": 0.25, "isotope": "17O", "quadrupole_coupling_size_MHz": 8.88, "highest_NQR_line_MHz": 2.63}, "O10": {"Vzz_1e21_V_per_m2": 13.7, "asymmetry": 0.1, "isotope": "17O", "quadrupole_coupling_size_MHz": 8.48, "highest_NQR_line_MHz": 2.54}, "O11": {"Vzz_1e21_V_per_m2": 15.2, "asymmetry": 0.22, "isotope": "17O", "quadrupole_coupling_size_MHz": 9.4, "highest_NQR_line_MHz": 2.79}, "O12": {"Vzz_1e21_V_per_m2": 14.8, "asymmetry": 0.1, "isotope": "17O", "quadrupole_coupling_size_MHz": 9.14, "highest_NQR_line_MHz": 2.74}, "O13": {"Vzz_1e21_V_per_m2": 14.3, "asymmetry": 0.17, "isotope": "17O", "quadrupole_coupling_size_MHz": 8.83, "highest_NQR_line_MHz": 2.63}, "O14": {"Vzz_1e21_V_per_m2": 14.5, "asymmetry": 0.17, "isotope": "17O", "quadrupole_coupling_size_MHz": 8.95, "highest_NQR_line_MHz": 2.67}, "O15": {"Vzz_1e21_V_per_m2": 14.9, "asymmetry": 0.1, "isotope": "17O", "quadrupole_coupling_size_MHz": 9.21, "highest_NQR_line_MHz": 2.76}, "O16": {"Vzz_1e21_V_per_m2": 15.0, "asymmetry": 0.28, "isotope": "17O", "quadrupole_coupling_size_MHz": 9.26, "highest_NQR_line_MHz": 2.74}, "O17": {"Vzz_1e21_V_per_m2": 14.0, "asymmetry": 0.08, "isotope": "17O", "quadrupole_coupling_size_MHz": 8.66, "highest_NQR_line_MHz": 2.6}, "O18": {"Vzz_1e21_V_per_m2": 14.6, "asymmetry": 0.19, "isotope": "17O", "quadrupole_coupling_size_MHz": 9.05, "highest_NQR_line_MHz": 2.69}, "O19": {"Vzz_1e21_V_per_m2": 12.5, "asymmetry": 0.3, "isotope": "17O", "quadrupole_coupling_size_MHz": 7.75, "highest_NQR_line_MHz": 2.28}, "O20": {"Vzz_1e21_V_per_m2": 15.3, "asymmetry": 0.15, "isotope": "17O", "quadrupole_coupling_size_MHz": 9.47, "highest_NQR_line_MHz": 2.83}, "O21": {"Vzz_1e21_V_per_m2": 15.3, "asymmetry": 0.06, "isotope": "17O", "quadrupole_coupling_size_MHz": 9.47, "highest_NQR_line_MHz": 2.84}, "O22": {"Vzz_1e21_V_per_m2": 12.1, "asymmetry": 0.21, "isotope": "17O", "quadrupole_coupling_size_MHz": 7.47, "highest_NQR_line_MHz": 2.22}, "O23": {"Vzz_1e21_V_per_m2": 13.0, "asymmetry": 0.08, "isotope": "17O", "quadrupole_coupling_size_MHz": 8.02, "highest_NQR_line_MHz": 2.4}, "O24": {"Vzz_1e21_V_per_m2": 13.2, "asymmetry": 0.31, "isotope": "17O", "quadrupole_coupling_size_MHz": 8.19, "highest_NQR_line_MHz": 2.41}}}, "structure": {"cell": {"a": 31.403, "b": 5.536, "c": 12.727, "beta": 90.45}, "sites": [["Ag", "4a", 0.0009, 0.208, -0.0019], ["Ag", "4a", 0.0731, 0.2627, 0.4135], ["Bi", "4a", 0.1163, 0.2848, 0.1171], ["Bi", "4a", 0.4107, 0.1911, 0.1175], ["I", "4a", 0.0298, 0.2471, 0.6617], ["I", "4a", 0.1359, 0.199, 0.827], ["I", "4a", 0.1937, 0.2446, 0.5238], ["I", "4a", 0.2325, 0.3078, 0.254], ["I", "4a", 0.2932, 0.1843, 0.9876], ["I", "4a", 0.3323, 0.2592, 0.7189], ["I", "4a", 0.3914, 0.296, 0.4105], ["I", "4a", 0.4719, 0.2058, 0.8203], ["O", "4a", 0.0093, 0.0449, 0.3126], ["O", "4a", 0.0117, 0.4926, 0.8667], ["O", "4a", 0.0524, 0.4727, 0.5708], ["O", "4a", 0.0582, 0.0085, 0.105], ["O", "4a", 0.0991, 0.39, 0.75], ["O", "4a", 0.1023, 0.1668, 0.9424], ["O", "4a", 0.1169, 0.096, 0.2826], ["O", "4a", 0.1475, 0.435, 0.4885], ["O", "4a", 0.1666, 0.0537, 0.6199], ["O", "4a", 0.1853, 0.443, 0.1922], ["O", "4a", 0.1907, 0.0424, 0.4111], ["O", "4a", 0.2336, 0.4913, 0.3716], ["O", "4a", 0.2563, 0.0176, 0.0698], ["O", "4a", 0.2714, 0.4664, 0.1748], ["O", "4a", 0.2908, 0.0042, 0.8692], ["O", "4a", 0.3359, 0.4477, 0.8361], ["O", "4a", 0.3418, 0.0531, 0.0439], ["O", "4a", 0.3602, 0.4503, 0.6256], ["O", "4a", 0.3772, 0.0585, 0.7526], ["O", "4a", 0.4118, 0.4263, 0.9661], ["O", "4a", 0.4243, 0.333, 0.294], ["O", "4a", 0.4284, 0.092, 0.4809], ["O", "4a", 0.4694, 0.1066, 0.6828], ["O", "4a", 0.4819, 0.3322, 0.0835]], "relaxed_in": "r²SCAN+rVV10", "starting_structure": "a calculated one from the Materials Project"}, "ground_state": {"method": "r²SCAN+rVV10", "program": "dft", "energy_above_hull_meV_per_atom": 3, "magnetic_order": "none"}, "notes_on_the_results": {"notes": ["By Löwdin's projections, Bi1's p orbital along the axis of Vzz holds 0.49 electrons, and the two across it 0.48 each on average; Bi2's p orbital along the axis of Vzz holds 0.49 electrons, and the two across it 0.48 each on average. These counts move charge from anions to cations, so they compare only between sites with like neighbours, and to about 0.03 electron. In our tests an imbalance of under 0.2 electron followed the gradient poorly.", "Where the asymmetry is near 1, Vzz's sign and axis say little.", "The remaining notes are on the crystal's structure and ground state.", "The ground state's band edges weren't searched for again with spin–orbit coupling, so its gap with that may be too wide."]}, "run_times": {"this_property": ["r²SCAN+rVV10 single point with electric field gradients (72 atoms, 40 k-points, 800 eV cutoff): 9.5 min on 16 vCPUs (Intel Xeon).", "r²SCAN+rVV10 single point (72 atoms, 40 k-points): 6.6 min on 16 vCPUs (Intel Xeon).", "Together these used 4.3 vCPU-hours."]}}